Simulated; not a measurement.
{"material": "Rh(111) on C(110) (diamond structure)", "family": "metal films on covalent crystals", "design": {"metal": "Rh(111)", "substrate": "diamond(110)"}, "interface": "Rh(111) on C(110) (diamond structure)", "metal_structure": "fcc", "model": "A clean film on a clean face, at 0 K. It is strained to a common cell with at least six of its atoms to a layer, and never to a smaller one or a multiple of that, even where the two lattices match, so it usually meets the face at many different sites. The work of adhesion is the work to part them, or twice the metal's surface energy if that is less. The contact angle follows from it by the Young–Dupré equation.", "method": "r²SCAN+rVV10 with PAW at 450 eV, in the DFT code. The learned potential PET-MAD searched for the face's reconstruction and the film's placing, and DFT relaxed the lowest that it found, with the ceramic's lower half held and the film's outer layers rigid. There is no dipole correction. Each material's crystal and surface energy, and an insulator's band edges, were calculated once beforehand, and aren't among this design's timed runs.", "check_against_measurements": {"summary": "This method failed its check. The work of adhesion was compared with published wetting, mostly read at second hand. Nearly all is of liquid drops, whose works were divided by 0.78, the median ratio of the liquids' measured tensions to the calculated surface energies. On 27 pairs, changes were 0.65 J/m² off, where 0.45 was allowed and predicting none gives 0.61, and the values were 0.7 J/m² too high on average, perhaps because the measured faces were oxidised. Changes of metal on one crystal were 0.44 off, against 0.70, and changes of crystal 0.92, against 0.36. The angle was not scored, and the height and the barrier are unchecked. Only six of the listed crystals were compared, and no film of Sb, Bi or a compound.", "properties": {}}, "work_of_adhesion_J_per_m2": 4.99, "work_to_part_J_per_m2": 4.99, "work_to_part_before_sides_relax_J_per_m2": 6.1, "work_to_part_by_PET_MAD_J_per_m2": 4.38, "given_back_as_sides_relax_J_per_m2": {"film": 0.3, "ceramic": 0.81}, "contact_angle_degrees": 30, "metal_surface_energy_J_per_m2": 2.67, "ceramic_surface_energy_mean_of_both_faces_J_per_m2": 5.98, "first_layer_above_highest_ceramic_atom_angstrom": 1.86, "first_layer_to_nearest_ceramic_atom": {"Rh–C": {"least_angstrom": 2.03, "mean_angstrom": 2.1, "film_atoms": 11, "film_atoms_near_the_least": 11, "near_means_within_angstrom": 0.35}}, "in_the_top_angstrom_of_a_cell_of_the_bare_face": "4 C", "area_angstrom2": 71.6, "film_principal_strains": [0.057, -0.0088], "angle_as_laid_between_film_shortest_in_plane_bond_and_face_shortest_repeat_degrees": 19.5, "k_mesh": [4, 3, 1], "electron_barrier_with_HSE06_edges_eV": 4.09, "ceramic_HSE06_gap_on_its_mesh_eV": 5.34, "barrier_range_over_the_middle_atoms_eV": 0.2, "barrier_definition": "The bulk's HSE06 conduction edge, lined up on the electrostatic potential at the slab's middle atoms, less the slab's r²SCAN+rVV10 Fermi level. The range is the span of those atoms' line-ups. That span is between single sites of a thin, relaxed slab, and isn't the mean's error. In 173 test designs the innermost atoms alone moved the mean by at most about 0.25 eV.", "bulk_HSE06_and_r2SCAN_edges_seconds_on_16_CPUs": 7, "structure_relaxed_by_PET_MAD": {"cell_angstrom": [[0.0, 7.116, 0.0], [-10.064, 0.0, 0.0], [0.0, 0.0, 26.773]], "elements": ["C", "C", "C", "C", "C", "C", "C", "C", "C", "C", "C", "C", "C", "C", "C", "C", "C", "C", "C", "C", "C", "C", "C", "C", "C", "C", "C", "C", "C", "C", "C", "C", "C", "C", "C", "C", "C", "C", "C", "C", "C", "C", "C", "C", "C", "C", "C", "C", "C", "C", "C", "C", "C", "C", "C", "C", "C", "C", "C", "C", "C", "C", "C", "C", "C", "C", "C", "C", "C", "C", "C", "C", "C", "C", "C", "C", "C", "C", "C", "C", "C", "C", "C", "C", "C", "C", "C", "C", "C", "C", "C", "C", "C", "C", "C", "C", "C", "C", "C", "C", "C", "C", "C", "C", "C", "C", "C", "C", "C", "C", "C", "C", "Rh", "Rh", "Rh", "Rh", "Rh", "Rh", "Rh", "Rh", "Rh", "Rh", "Rh", "Rh", "Rh", "Rh", "Rh", "Rh", "Rh", "Rh", "Rh", "Rh", "Rh", "Rh", "Rh", "Rh", "Rh", "Rh", "Rh", "Rh", "Rh", "Rh", "Rh", "Rh", "Rh", "Rh", "Rh", "Rh", "Rh", "Rh", "Rh", "Rh", "Rh", "Rh", "Rh", "Rh"], "positions_angstrom": [[-1.258, 2.775, 5.503], [-1.258, 6.333, 5.503], [-6.29, 2.775, 5.503], [-6.29, 6.333, 5.503], [-3.774, 2.775, 5.503], [-3.774, 6.333, 5.503], [-8.805, 2.775, 5.503], [-8.805, 6.333, 5.503], [-2.516, 7.011, 5.5], [-2.516, 3.453, 5.5], [-7.547, 7.011, 5.5], [-7.547, 3.453, 5.5], [-5.032, 7.011, 5.5], [-5.032, 3.453, 5.5], [-10.063, 7.011, 5.5], [-10.063, 3.453, 5.5], [-5.032, 0.923, 6.558], [-5.032, 4.481, 6.558], [-10.063, 0.923, 6.558], [-10.063, 4.481, 6.558], [-2.516, 0.923, 6.558], [-2.516, 4.481, 6.558], [-7.548, 0.923, 6.558], [-7.548, 4.481, 6.558], [-1.258, 1.745, 6.558], [-1.258, 5.303, 6.558], [-6.29, 1.745, 6.558], [-6.29, 5.303, 6.558], [-3.774, 1.745, 6.558], [-3.774, 5.303, 6.558], [-8.805, 1.745, 6.558], [-8.805, 5.303, 6.558], [-1.258, 2.672, 7.852], [-1.258, 6.23, 7.852], [-6.29, 2.672, 7.852], [-6.29, 6.23, 7.852], [-3.774, 2.672, 7.852], [-3.774, 6.23, 7.852], [-8.806, 2.672, 7.852], [-8.806, 6.23, 7.852], [-2.516, 7.113, 7.852], [-2.516, 3.555, 7.852], [-7.548, 7.113, 7.852], [-7.548, 3.555, 7.852], [-5.032, 7.113, 7.852], [-5.032, 3.555, 7.852], [-10.064, 7.113, 7.852], [-10.064, 3.555, 7.852], [-5.032, 0.89, 9.108], [-5.032, 4.448, 9.108], [0.0, 0.89, 9.108], [0.0, 4.448, 9.108], [-2.516, 0.89, 9.108], [-2.516, 4.448, 9.108], [-7.548, 0.89, 9.108], [-7.548, 4.448, 9.108], [-3.774, 1.779, 9.108], [-3.774, 5.337, 9.108], [-8.806, 1.779, 9.108], [-8.806, 5.337, 9.108], [-1.258, 1.779, 9.108], [-1.258, 5.337, 9.108], [-6.29, 1.779, 9.108], [-6.29, 5.337, 9.108], [-1.257, 2.665, 10.368], [-1.255, 6.222, 10.375], [-6.289, 2.676, 10.37], [-6.293, 6.233, 10.369], [-3.776, 2.672, 10.376], [-3.773, 6.23, 10.378], [-8.807, 2.675, 10.356], [-8.807, 6.224, 10.359], [-2.518, 7.112, 10.377], [-2.514, 3.556, 10.376], [-7.546, 7.118, 10.359], [-7.547, 3.553, 10.357], [-5.036, 7.12, 10.376], [-5.033, 3.562, 10.369], [-10.061, 7.108, 10.366], [-10.065, 3.552, 10.368], [-5.049, 0.92, 11.656], [-5.034, 4.473, 11.635], [-10.046, 0.903, 11.628], [-10.056, 4.436, 11.654], [-2.518, 0.912, 11.652], [-2.508, 4.452, 11.658], [-7.554, 0.925, 11.609], [-7.556, 4.45, 11.605], [-3.783, 1.776, 11.657], [-3.771, 5.315, 11.655], [-8.799, 1.775, 11.601], [-8.799, 5.302, 11.608], [-1.256, 1.753, 11.629], [-1.241, 5.309, 11.654], [-6.299, 1.792, 11.656], [-6.307, 5.322, 11.636], [-1.265, 2.651, 12.85], [-1.224, 6.286, 12.83], [-6.298, 2.776, 12.858], [-6.34, 6.291, 12.838], [-3.787, 2.72, 12.864], [-3.778, 6.292, 12.825], [-8.795, 2.658, 12.856], [-8.763, 6.225, 12.805], [-2.504, 7.054, 12.826], [-2.506, 3.502, 12.863], [-7.587, 7.117, 12.803], [-7.569, 3.567, 12.863], [-5.06, 7.06, 12.831], [-5.03, 3.571, 12.856], [-10.007, 7.057, 12.834], [-10.063, 3.448, 12.848], [-5.768, 7.23, 14.771], [-4.95, 11.694, 14.676], [-3.997, 9.215, 14.808], [-8.707, 8.208, 14.373], [-7.69, 5.119, 14.386], [-6.653, 9.732, 14.865], [-11.432, 8.743, 14.657], [-10.604, 6.073, 14.765], [-9.727, 10.695, 14.86], [-13.211, 6.649, 14.788], [-12.39, 11.215, 14.817], [-5.589, 8.792, 16.968], [-4.685, 6.249, 16.978], [-3.798, 10.803, 16.983], [-8.381, 9.525, 16.919], [-7.476, 6.937, 16.882], [-6.562, 11.472, 16.912], [-11.108, 10.158, 16.986], [-10.169, 7.592, 16.923], [-9.264, 12.147, 16.935], [-12.906, 8.196, 16.974], [-12.004, 5.639, 16.976], [-5.318, 10.407, 19.086], [-4.403, 7.82, 19.086], [-3.488, 5.232, 19.086], [-8.063, 11.054, 19.086], [-7.148, 8.466, 19.086], [-6.233, 5.879, 19.086], [-10.808, 11.701, 19.086], [-9.893, 9.114, 19.086], [-8.978, 6.526, 19.086], [-12.637, 9.76, 19.086], [-11.722, 7.173, 19.086], [-5.928, 7.388, 21.273], [-5.013, 11.917, 21.273], [-4.098, 9.329, 21.273], [-8.673, 8.035, 21.273], [-7.758, 5.448, 21.273], [-6.843, 9.976, 21.273], [-11.418, 8.682, 21.273], [-10.503, 6.094, 21.273], [-9.588, 10.623, 21.273], [-13.247, 6.741, 21.273], [-12.332, 11.27, 21.273]]}, "structure_relaxed_by_DFT": {"cell_angstrom": [[0.0, 7.116, 0.0], [-10.064, 0.0, 0.0], [0.0, 0.0, 26.773]], "elements": ["C", "C", "C", "C", "C", "C", "C", "C", "C", "C", "C", "C", "C", "C", "C", "C", "C", "C", "C", "C", "C", "C", "C", "C", "C", "C", "C", "C", "C", "C", "C", "C", "C", "C", "C", "C", "C", "C", "C", "C", "C", "C", "C", "C", "C", "C", "C", "C", "C", "C", "C", "C", "C", "C", "C", "C", "C", "C", "C", "C", "C", "C", "C", "C", "C", "C", "C", "C", "C", "C", "C", "C", "C", "C", "C", "C", "C", "C", "C", "C", "C", "C", "C", "C", "C", "C", "C", "C", "C", "C", "C", "C", "C", "C", "C", "C", "C", "C", "C", "C", "C", "C", "C", "C", "C", "C", "C", "C", "C", "C", "C", "C", "Rh", "Rh", "Rh", "Rh", "Rh", "Rh", "Rh", "Rh", "Rh", "Rh", "Rh", "Rh", "Rh", "Rh", "Rh", "Rh", "Rh", "Rh", "Rh", "Rh", "Rh", "Rh", "Rh", "Rh", "Rh", "Rh", "Rh", "Rh", "Rh", "Rh", "Rh", "Rh", "Rh", "Rh", "Rh", "Rh", "Rh", "Rh", "Rh", "Rh", "Rh", "Rh", "Rh", "Rh"], "positions_angstrom": [[-1.258, 2.775, 5.503], [-1.258, 6.333, 5.503], [-6.29, 2.775, 5.503], [-6.29, 6.333, 5.503], [-3.774, 2.775, 5.503], [-3.774, 6.333, 5.503], [-8.805, 2.775, 5.503], [-8.805, 6.333, 5.503], [-2.516, 7.011, 5.5], [-2.516, 3.453, 5.5], [-7.547, 7.011, 5.5], [-7.547, 3.453, 5.5], [-5.032, 7.011, 5.5], [-5.032, 3.453, 5.5], [-10.063, 7.011, 5.5], [-10.063, 3.453, 5.5], [-5.032, 0.923, 6.558], [-5.032, 4.481, 6.558], [-10.063, 0.923, 6.558], [-10.063, 4.481, 6.558], [-2.516, 0.923, 6.558], [-2.516, 4.481, 6.558], [-7.548, 0.923, 6.558], [-7.548, 4.481, 6.558], [-1.258, 1.745, 6.558], [-1.258, 5.303, 6.558], [-6.29, 1.745, 6.558], [-6.29, 5.303, 6.558], [-3.774, 1.745, 6.558], [-3.774, 5.303, 6.558], [-8.805, 1.745, 6.558], [-8.805, 5.303, 6.558], [-1.258, 2.672, 7.852], [-1.258, 6.23, 7.852], [-6.29, 2.672, 7.852], [-6.29, 6.23, 7.852], [-3.774, 2.672, 7.852], [-3.774, 6.23, 7.852], [-8.806, 2.672, 7.852], [-8.806, 6.23, 7.852], [-2.516, 7.113, 7.852], [-2.516, 3.555, 7.852], [-7.548, 7.113, 7.852], [-7.548, 3.555, 7.852], [-5.032, 7.113, 7.852], [-5.032, 3.555, 7.852], [-10.064, 7.113, 7.852], [-10.064, 3.555, 7.852], [-5.032, 0.89, 9.108], [-5.032, 4.448, 9.108], [0.0, 0.89, 9.108], [0.0, 4.448, 9.108], [-2.516, 0.89, 9.108], [-2.516, 4.448, 9.108], [-7.548, 0.89, 9.108], [-7.548, 4.448, 9.108], [-3.774, 1.779, 9.108], [-3.774, 5.337, 9.108], [-8.806, 1.779, 9.108], [-8.806, 5.337, 9.108], [-1.258, 1.779, 9.108], [-1.258, 5.337, 9.108], [-6.29, 1.779, 9.108], [-6.29, 5.337, 9.108], [-1.258, 2.666, 10.367], [-1.256, 6.222, 10.373], [-6.29, 2.677, 10.37], [-6.292, 6.233, 10.368], [-3.776, 2.672, 10.375], [-3.773, 6.23, 10.375], [-8.806, 2.673, 10.36], [-8.808, 6.225, 10.361], [-2.518, 7.112, 10.374], [-2.515, 3.554, 10.374], [-7.546, 7.118, 10.361], [-7.548, 3.555, 10.36], [-5.036, 7.12, 10.375], [-5.033, 3.561, 10.369], [-10.062, 7.109, 10.365], [-10.065, 3.55, 10.367], [-5.046, 0.921, 11.652], [-5.035, 4.473, 11.629], [-10.05, 0.904, 11.623], [-10.057, 4.437, 11.647], [-2.519, 0.911, 11.642], [-2.509, 4.451, 11.651], [-7.551, 0.922, 11.611], [-7.556, 4.455, 11.609], [-3.782, 1.774, 11.651], [-3.771, 5.314, 11.644], [-8.8, 1.771, 11.608], [-8.804, 5.306, 11.61], [-1.257, 1.752, 11.622], [-1.245, 5.306, 11.647], [-6.299, 1.792, 11.652], [-6.305, 5.324, 11.629], [-1.265, 2.654, 12.834], [-1.226, 6.276, 12.803], [-6.3, 2.773, 12.838], [-6.331, 6.285, 12.825], [-3.785, 2.719, 12.846], [-3.781, 6.288, 12.806], [-8.793, 2.663, 12.846], [-8.772, 6.233, 12.798], [-2.505, 7.053, 12.802], [-2.506, 3.503, 12.844], [-7.585, 7.113, 12.796], [-7.572, 3.572, 12.85], [-5.061, 7.065, 12.81], [-5.029, 3.568, 12.844], [-10.024, 7.061, 12.809], [-10.063, 3.452, 12.823], [-5.756, 7.257, 14.758], [-4.946, 11.744, 14.668], [-4.002, 9.221, 14.804], [-8.652, 8.136, 14.451], [-7.718, 5.167, 14.453], [-6.635, 9.756, 14.838], [-11.416, 8.702, 14.656], [-10.585, 6.045, 14.734], [-9.696, 10.663, 14.821], [-13.196, 6.646, 14.767], [-12.348, 11.21, 14.803], [-5.577, 8.814, 16.946], [-4.674, 6.255, 16.939], [-3.788, 10.812, 16.952], [-8.346, 9.526, 16.888], [-7.458, 6.934, 16.845], [-6.535, 11.474, 16.883], [-11.089, 10.158, 16.958], [-10.138, 7.592, 16.884], [-9.245, 12.127, 16.899], [-12.891, 8.206, 16.931], [-11.986, 5.642, 16.948], [-5.304, 10.412, 19.044], [-4.389, 7.824, 19.044], [-3.474, 5.237, 19.044], [-8.049, 11.059, 19.044], [-7.134, 8.471, 19.044], [-6.219, 5.884, 19.044], [-10.793, 11.706, 19.044], [-9.878, 9.118, 19.044], [-8.964, 6.531, 19.044], [-12.623, 9.765, 19.044], [-11.708, 7.178, 19.044], [-5.914, 7.393, 21.231], [-4.999, 11.922, 21.231], [-4.084, 9.334, 21.231], [-8.659, 8.04, 21.231], [-7.744, 5.452, 21.231], [-6.829, 9.981, 21.231], [-11.403, 8.687, 21.231], [-10.488, 6.099, 21.231], [-9.574, 10.628, 21.231], [-13.233, 6.746, 21.231], [-12.318, 11.275, 21.231]]}, "run_times": ["search of a film's placings with PET-MAD (156 atoms): 154 s on 16 vCPUs (AMD EPYC).", "r²SCAN+rVV10 relaxation of a slab, 5 runs (44 to 156 atoms): 44 to 898 s each on 16 vCPUs (Intel Xeon).", "r²SCAN+rVV10 levels of a slab (156 atoms): 81 s on 16 vCPUs (AMD EPYC)."]}